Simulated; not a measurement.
{"formula": "ScF3", "space_group": "Pm-3m", "property": "relaxed structure and ground state", "method": {"name": "r²SCAN0", "program": "dft", "in_general": "The crystal is relaxed with density functional theory in a plane-wave PAW code, using r²SCAN0, a hybrid of r²SCAN with a quarter of exact exchange, with spin. DFT starts from a learned potential's guess (PET-MAD or PET-OMat) where that lies near the starting structure, and from the starting structure too where the guess goes far. A few collinear magnetic orders are tried wherever a moment survives, and the relaxation keeps the starting symmetry unless such an order lowers it. All this is at 0 K, for perfectly ordered crystals, without zero-point energy, spin–orbit coupling, a Hubbard U or long-range dispersion forces. Here r²SCAN relaxes each crystal first and searches its magnetic orders. r²SCAN0 then relaxes it again on a coarser k-mesh, and its energy is corrected to the usual mesh by the change that r²SCAN shows between the two. In HSE06, where we tested it, that leaves an error of about 2 meV per atom in an insulator, and up to 20 in a metal. Where both functionals give a crystal no moments and a gap of over 0.15 eV, and r²SCAN shows that the coarser mesh displaces its structure, that is corrected in the same way."}, "values": {"volume_Å3_per_atom": 16.19, "density_g_per_cm3": 2.61, "formation_energy_eV_per_atom": -4.41, "band_gap_eV": 10.18, "least_direct_gap_eV": 10.69, "magnetic_order": "none"}, "structure": {"cell": {"a": 4.016}, "sites": [["Sc", "1a", 0, 0, 0], ["F", "3d", 0.5, 0, 0]], "relaxed_in": "r²SCAN0", "starting_structure": "a measured one from the Crystallography Open Database", "before_relaxation": {"space_group": "Pm-3m", "cell": {"a": 4.012}, "sites": [["Sc", "1a", 0, 0, 0], ["F", "3d", 0.5, 0, 0]]}}, "measured": ["Measured at 300 K: a = 4.012 Å (Hu et al., Journal of the American Chemical Society, 2014; COD 4127282). The relaxed volume is 0.3% larger."], "notes_on_the_results": {"notes": ["Relaxed ScF₃: space group Pm-3m, 4 atoms in the primitive cell, 16.19 Å³ per atom, 2.61 g/cm³", "Neighbours: Sc has 6 F at 2.01 Å [ScF₆ octahedron]. F has 2 Sc at 2.01 Å (180° apart).", "Formation energy: −4.410 eV per atom, from hcp Sc (space group P6_3/mmc, ferromagnetic in the lowest state that our search found in r²SCAN0, unlike the real metal) and F₂ molecules.", "Magnetism: no moments.", "r²SCAN had relaxed the crystal to 16.37 Å³ per atom.", "Band gap (r²SCAN0): 10.18 eV, indirect, from R to Γ. The least direct gap is 10.69 eV, at Γ. On this structure r²SCAN's gap is 7.04 eV, and its least direct gap is 7.57 eV."]}, "run_times": {"this_calculation": ["r²SCAN single point, 4 runs (4 atoms): from 1 s (54 k-points) to 4 s (128 k-points, spin-polarised) on 4 vCPUs (Intel Xeon), summing to 10 s.", "r²SCAN relaxation (4 atoms, 128 k-points, 4 steps): 4 s on 4 vCPUs (AMD EPYC).", "r²SCAN0 relaxation (4 atoms, 54 k-points, 4 steps): 9 s on 16 vCPUs (Intel Xeon).", "r²SCAN single point with band energies, 2 runs (4 atoms, 128 k-points): 1 s (bands at 4 k-points) and 3 s (bands at 45 k-points) on 4 vCPUs (Intel Xeon).", "r²SCAN0 single point with band energies (4 atoms, 5×5×5 k-mesh, bands at 1 k-point): 4 s on 16 vCPUs (AMD EPYC).", "Together these used 4.7 vCPU-minutes."]}}